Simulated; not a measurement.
{"formula": "Sr2Pd2Pt", "space_group": "Immm", "property": "relaxed structure and formation energy", "method": {"name": "r²SCAN", "program": "our DFT code", "known_error": "On alloys and other crystals with few anions or none in our tests, it missed measured formation enthalpies by 0.05 eV per atom and volumes by 1.5% on average. Its competing phases and elements may have used any of our builds. Put on one zero, their energies agreed within 0.13 meV per atom in nine of ten, but about one magnetic run in fifty ended in another state."}, "notes": ["A learned potential took the relaxation's first steps, and DFT finished it. No distortion of lower symmetry was looked for, except any that an order of spins or orbitals brings, so the crystal may be unstable against one.", "The values with spin–orbit coupling rest on a further run, with no atom moved. All the others leave it out. In our tests on six compounds, our DFT code and VASP differed by 0.01 eV per atom on average in the coupling's effect on the formation energy.", "The hull is built from a list of measured and predicted phases of these elements, in the same method. Most of those were relaxed by a learned potential and then loosely by DFT, which in a few left the potential's cell as it was.", "In our tests the cohesive energies of 22 transition metals missed by 0.4 eV per atom on average, and a compound carries its elements' errors in proportion.", "The states at the Fermi level are averaged over about 0.1 eV.", "The formation energy is relative to fcc Sr (ferromagnetic in r²SCAN, unlike the real metal; the moments lower that metal by about 8 meV per Sr atom), fcc Pd (ferromagnetic in r²SCAN, unlike the real metal; the moments lower that metal by about 10 meV per Pd atom) and fcc Pt.", "Our list of phases has no other structure of this formula, so none was compared."], "structure": {"cell": {"a": 4.638, "b": 5.543, "c": 8.992}, "sites": [["Sr", "4i", 0, 0, 0.3022], ["Pd", "4g", 0, 0.2538, 0], ["Pt", "2b", 0, 0.5, 0.5]], "relaxed_in": "r²SCAN", "before_relaxation": {"source": "a calculated one from the Alexandria database", "space_group": "Immm", "cell": {"a": 4.675, "b": 5.6, "c": 9.052}, "sites": [["Sr", "4i", 0, 0, 0.3027], ["Pd", "4g", 0, 0.2534, 0], ["Pt", "2b", 0, 0.5, 0.5]]}}, "values": {"formation_energy_eV_per_atom": -0.719, "energy_above_hull_meV_per_atom": 39, "cohesive_energy_eV_per_atom": 4.21, "band_gap_eV": 0.0, "states_at_fermi_level_per_eV_per_atom": 0.28, "unenhanced_sommerfeld_coefficient_mJ_per_K2_per_mol_of_atoms": 0.67, "density_g_per_cm3": 8.38, "volume_Å3_per_atom": 23.12, "magnetic_order": "none", "formation_energy_with_spin_orbit_eV_per_atom": -0.7, "band_gap_with_spin_orbit_eV": 0.0, "states_at_fermi_level_with_spin_orbit_per_eV_per_atom": 0.29, "dimensions_of_bonding": 3, "is_polar": false, "nearest_neighbours_Å": {"Pd–Pt": 2.71, "Sr–Pd": 3.06}, "neighbours": {"Sr": "6 Pd (2 at 3.06 and 4 at 3.23 Å), 4 Pt (2 at 3.29 and 2 at 3.57 Å) and 5 Sr (1 at 3.56 and 4 at 3.73 Å)", "Pd": "2 Pt at 2.71 Å, 2 Pd at 2.73 and 2.81 Å and 6 Sr (2 at 3.06 and 4 at 3.23 Å)", "Pt": "4 Pd at 2.71 Å and 8 Sr (4 at 3.29 and 4 at 3.57 Å) [icosahedron]"}, "lowest_mixture_of_other_formulas": [{"formula": "SrPd2", "space_group": "Fd-3m", "share_of_atoms": 0.6, "formation_energy_eV_per_atom": -0.661, "structure_is_from": "the Materials Project"}, {"formula": "SrPt", "space_group": "P6_3/mmc", "share_of_atoms": 0.4, "formation_energy_eV_per_atom": -0.902, "structure_is_by_analogy": true}], "energy_above_that_mixture_meV_per_atom": 39}, "notes_on_the_results": {"notes": ["The relaxed crystal is itself among the listed phases, one from Alexandria.", "No lower state came from starting with parallel or opposed spins.", "Its electrons could fill whole bands, but these overlap the next by at least 1.40 eV."]}, "run_times": {"relaxation_and_ground_state": ["The learned potential PET-MAD, first guess at the structure, which DFT may not use (5 atoms): 15 s on 4 vCPUs (AMD EPYC).", "Our DFT code, r²SCAN single point, 7 runs: from 8 s (5 atoms, 256 k-points, light settings) to 20 s (10 atoms, 128 k-points, spin-polarised, light settings) on 4 vCPUs (AMD EPYC), summing to 96 s.", "Our DFT code, r²SCAN single point, 3 runs (10 atoms, 128 k-points, spin-polarised, light settings): 8 to 9 s each on 16 vCPUs (AMD EPYC), summing to 26 s.", "Our DFT code, r²SCAN relaxation (5 atoms, 320 k-points, 5 steps): 17 s on 4 vCPUs (AMD EPYC).", "Our DFT code, r²SCAN relaxation (5 atoms, 784 k-points, 4 steps): 10 s on 16 vCPUs (AMD EPYC).", "Our DFT code, r²SCAN single point with band energies (5 atoms, 432 k-points, bands at 322 k-points): 26 s on 4 vCPUs (AMD EPYC).", "Our DFT code, r²SCAN single point with density of states (5 atoms, 245 k-points, 1,960-point k-mesh for the density of states): 18 s on 4 vCPUs (AMD EPYC).", "Our DFT code, r²SCAN+SOC single point with density of states (5 atoms, 245 k-points, 1,960-point k-mesh for the density of states): 21 s on 16 vCPUs (AMD EPYC).", "Together these used 27 vCPU-minutes."]}}